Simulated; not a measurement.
{"formula": "Li2UI6", "space_group": "P-31c", "property": "electronic permittivity and Born charges", "method": {"name": "HSE06 perturbation theory, with the ions held, on the structure from r²SCAN+rVV10, in its magnetic order and averaged over that order's domains", "program": "dft", "known_error": "In our tests of HSE06 on 15 magnetic insulators, beside four in which it gave no value or didn't finish, the electronic permittivity was typically 6% from the measured one, and no crystal's mean error was much over 10%, except in two compounds of Eu, whose values were 20 and 51% too high, but no tested crystal was made of layers or chains."}, "notes": ["The indices and the reflectance, at normal incidence, hold well below the gap and above the vibrations, and the polarisability is by Clausius and Mossotti's relation. A single permittivity is a mean over directions, and the single index and the reflectance follow from the mean electronic permittivity. The principal indices are listed lowest first, and the birefringence is their spread.", "Tensors have x along a and y in the plane of a and b, and a Born tensor is that of the atom at its site's listed position, with a row for each direction of the field. An element's sites are numbered in the structure's order.", "The structure's stability wasn't tested in HSE06.", "The values leave out spin–orbit coupling.", "The remaining notes are on the crystal's structure and ground state.", "A partly filled 5f shell has several states in r²SCAN, and a calculation can end in one that is up to 0.1 eV per atom above the lowest, with another gap and another ranking of the magnetic orders.", "The ground state's moments on uranium are the spins alone, without the orbital moments that spin–orbit coupling brings. The real moments on uranium, and their order, may be quite different, or they may vanish.", "r²SCAN puts the filled 5f levels of uranium too high and the empty ones too low, so the real gap may be much wider than r²SCAN's, as it was by 1.5 to 2 eV in our tests of three dioxides.", "With spin–orbit coupling a gap in r²SCAN+rVV10 is usually too narrow, so it needn't be nearer the real one than the gap without.", "r²SCAN+rVV10 can choose the wrong magnetic order, or give one to a crystal that really has none."], "caution": "Some of these results are doubtful; see the notes after them.", "structure": {"cell": {"a": 7.371, "c": 13.821}, "sites": [["Li", "2a", 0, 0, 0.25], ["Li", "2c", "1/3", "2/3", 0.25], ["U", "2d", "2/3", "1/3", 0.25], ["I", "12i", -0.0019, 0.3313, 0.6252]], "relaxed_in": "r²SCAN+rVV10", "starting_structure": "a calculated one from the Materials Project"}, "values": {"electronic_permittivity": 4.18, "refractive_index": 2.04, "principal_refractive_indices": [1.978, 2.076, 2.076], "birefringence": 0.097, "reflectance_below_the_gap": 0.118, "electronic_polarisability_Å3_per_formula_unit": 39.9, "electronic_permittivity_tensor": [[4.31, 0, 0], [0, 4.31, 0], [0, 0, 3.91]], "born_charges_e": [{"site": "Li1", "mean": 1.19, "tensor": [[1.43, 0, 0], [0, 1.43, 0], [0, 0, 0.71]]}, {"site": "Li2", "mean": 1.2, "tensor": [[1.45, 0, 0], [0, 1.45, 0], [0, 0, 0.71]]}, {"site": "U", "mean": 4.19, "tensor": [[4.61, 0, 0], [0, 4.61, 0], [0, 0, 3.36]]}, {"site": "I", "mean": -1.1, "tensor": [[-1.0, -0.43, -0.25], [-0.43, -1.5, -0.46], [-0.26, -0.47, -0.8]]}]}, "ground_state": {"method": "r²SCAN+rVV10", "program": "dft", "energy_above_hull_meV_per_atom": 0, "magnetic_order": "antiferromagnetic", "kind_of_order_is_decided_in_this_method": false}, "notes_on_the_results": {"notes": ["Where the gap without exact exchange is narrow or closed, as it is here, HSE06's electronic permittivity can be far off.", "The remaining notes are on the crystal's structure and ground state.", "The magnetic order is undecided, since the lowest states are too close to rank with confidence.", "The gap depends on the order: in r²SCAN+rVV10 and on the same k-points, another state, with a net moment of 2.0 μB per formula unit, has a gap that is 0.06 eV narrower.", "A distortion to a lower symmetry strains the crystal by up to 0.3% and shifts atoms by up to 0.01 Å, which is averaged out in the structure that is given."]}, "run_times": {"this_property": ["HSE06 single point (18 atoms, 18 k-points, spin-polarised): 3.1 h on 16 vCPUs (AMD EPYC).", "HSE06 DFPT permittivity and Born charges with their ground state (18 atoms, 18 k-points, spin-polarised): 4.1 h on 32 vCPUs (AMD EPYC).", "Together these used 181 vCPU-hours."]}}